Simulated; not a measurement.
{"formula": "NbNi2Ir", "space_group": "Cmcm", "property": "electric field gradients and quadrupole couplings", "method": {"name": "r²SCAN", "program": "our DFT code", "known_error": "These runs use's own PAW data, which differ from the ground state's."}, "notes": ["The gradients are for atoms at rest. Vzz is the tensor's principal value of largest size. A coupling is the size of eQVzz/h, for the isotope's tabulated quadrupole moment Q (Stone, IAEA, INDC(NDS)-0833, 2021).", "Spin–orbit coupling is left out, which can move the gradients at and beside Ir. In our tests it moved some heavy elements' by next to nothing, and Bi's in Bi₂Se₃ by over half."], "caution": "Some of these results are doubtful; see the notes after them.", "structure": {"cell": {"a": 5.306, "b": 9.175, "c": 4.287}, "sites": [["Nb", "4c", 0, 0.1677, 0.25], ["Ni", "8g", 0.2491, 0.4222, 0.25], ["Ir", "4c", 0, 0.661, 0.25]], "relaxed_in": "r²SCAN", "starting_structure": "a calculated one from the Open Quantum Materials Database"}, "values": {"sites": {"Nb": {"Vzz_1e21_V_per_m2": -2.84, "asymmetry": 0.07, "isotope": "93Nb", "quadrupole_coupling_size_MHz": 22.0, "highest_NQR_line_MHz": 3.66}, "Ni": {"Vzz_1e21_V_per_m2": -1.34, "asymmetry": 0.99, "isotope": "61Ni", "quadrupole_coupling_size_MHz": 5.27, "highest_NQR_line_MHz": 3.03}, "Ir": {"Vzz_1e21_V_per_m2": 12.7, "asymmetry": 0.71, "Vzz_axis": "along a (towards a neighbouring Nb)", "isotope": "191Ir", "quadrupole_coupling_size_MHz": 250, "highest_NQR_line_MHz": 135}}}, "ground_state": {"method": "r²SCAN", "program": "our DFT code", "energy_above_hull_meV_per_atom": 0, "magnetic_order": "none"}, "notes_on_the_results": {"notes": ["By Löwdin's projections in our DFT code, Ir's d orbitals hold 8.02 electrons, and dxy + dx²−y² − (dxz + dyz)/2 − dz² is +0.01, with z along the axis of Vzz. These counts move charge from anions to cations, so they compare only between sites with like neighbours, and to about 0.03 electron. A positive imbalance makes Vzz more positive, but uneven p orbitals, which aren't counted, often outweigh it.", "The gradient at Ir is less sure than the known error says.", "The gradient at Ni is less sure than the known error says. In our repeats of gradients over 0.3 × 10²¹ V/m² that passed our other checks, our DFT code's and VASP's sizes differed by over a quarter at 17 of 48 sites of Ni, against 4% of the sites of most other elements.", "At Nb and Ni, a coarser mesh of k-points may change the gradient by up to a quarter, or by 0.04 × 10²¹ V/m² where it is small.", "Where the asymmetry is near 1, Vzz's sign and axis say little."]}, "run_times": {"this_property": ["Our DFT code, r²SCAN single point with electric field gradients (8 atoms, 4,096 k-points): 2.9 min on 4 vCPUs (Intel Xeon).", "Our DFT code, r²SCAN single point with electric field gradients on a coarser k-mesh as a check (8 atoms, 1,872 k-points): 96 s on 4 vCPUs (Intel Xeon).", "Our DFT code, r²SCAN single point (8 atoms, 864 k-points): 33 s on 4 vCPUs (AMD EPYC).", "Together these used 20 vCPU-minutes."]}}